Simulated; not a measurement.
{"step": "Al(CH3CH(CH2)CH3)3Cl* → Al(CH3CH(CH2)CH3)2Cl* + CH3CH(CH2)CH3*", "abbreviations": {"CH3CH(CH2)CH3": "isobutyl, C4H9"}, "face": "NiAl(100)", "about": "Part of a network of reactions for the thermal atomic layer deposition of NiAl on itself. The slab was cut from the crystal at rev-vdW-DF2's lattice (a = 2.881 Å), and is 8.6 Å thick, with its lowest 57% of atoms held and Al outermost. In rev-vdW-DF2 its surface energy is 26% above that of the lowest face that was tried, (110), at chemical potentials midway between those of the film's equilibria with its two neighbouring solids. In rev-vdW-DF2's tests of this slab with Cl, CO and an adatom, a finer k-mesh than the energies' moved an energy of adsorption by up to 0.02 eV (1.4%), a wider cell (where the site was the same) by 0.007 eV (0.4%), and more held layers by 0.03 eV (1.9%), where the percentages are of those energies' mean size.", "method": "Plane-wave PAW DFT in our DFT code. rev-vdW-DF2 made the structures and vibrations, from starts that learned potentials proposed, and r²SCAN+rVV10, optB88-vdW and RPBE are single points on those structures. optB88-vdW is close kin to rev-vdW-DF2, so their agreement shows little, and RPBE has no dispersion, so it binds large fragments too weakly. A star marks what is adsorbed. Each fragment is alone in its cell on a clean face, where a film that grows is crowded and rough. Energies are electronic, with no zero-point energy unless they say so. The slab is Al72Ni54, with its lowest 72 atoms held, in a cell of 1.49 nm² by 30 Å, with a dipole correction. Its k-mesh is 2×2 shifted for structures and 3×3 shifted for energies, which are extrapolated from a Gaussian smearing of 0.2 eV. Each energy had a search for lower electronic states. rev-vdW-DF2's also tested for a magnet, and the other methods have spin only where it found one. Wavenumbers are with the slab held still, so by the reduced mass the stretch of a bond to one of its atoms is too low, by up to about half where that atom is much the lighter. Reactants and products are each at their lowest found, and apart, from runs that aren't among those timed here. Atoms count as bonded within 1.22 times the sum of their covalent radii plus 0.1 Å, and hollows of different stacking aren't told apart.", "search": "The learned potential PET-MAD began 18 scans and 40 guesses with the bonds half made, and refined the lowest, which it also tried at 24 other places. Another learned potential climbed from 32 copies of the lowest tops. DFT tried 4 of the lowest paths, and a lower one may exist. Moves between sites and conformers are taken to be faster than the step. One calculator jumped between all these structures, which is the likely cause of any warning on its trajectory's energy.", "known_errors": ["Against 15 barriers of small molecules on Ru, Rh, Ir and NiAl, derived from measurements (three are those of functionals that match molecular beams, one of them RPBE), the mean absolute error was 0.41 eV (46% of the mean size) in rev-vdW-DF2, 0.50 (55%) in r²SCAN+rVV10, 0.35 (39%) in optB88-vdW and 0.16 (18%) in RPBE. On average rev-vdW-DF2 put the 7 from the gas 0.56 eV (77%) too low, the 5 splittings on the surface 0.29 eV (31%) too low and the 3 recombinations 0.28 eV (22%) too high. In rev-vdW-DF2, 29 differences between them of over 0.2 eV (0.87 on average) were 58% off, and 86% had the right sign. So rev-vdW-DF2 missed our pass mark (0.2 eV and 25%, with differences under 50% off and 85% right in sign). RPBE met it. Trends between faces are barely tested. No measured case had a halogen, a precursor or a large ligand, or was on Mo or a silicide.", "In all 26 whole reactions that were checked against tabulated enthalpies (of metal halides, carbonyls and RuO₄), all four methods put the way from the gaseous precursor to the film too far uphill, by a mean 1.6 to 1.9 eV a molecule (47% to 57% of the mean size). Their spread doesn't show this error, and how it's shared among the steps is unknown.", "A random 162 steps were searched again on PET-MAD alone, about three times as hard and from another seed. In rev-vdW-DF2 its top was over 0.1 eV lower (about 14% of a typical barrier) in 24, and that much higher in 11. Only 10 of the lower ones were converged saddles that lead to the products, and those were at most 0.5 eV lower.", "As a test of the program alone, VASP made r²SCAN+rVV10 single points on the same structures for 1099 steps of smaller fragments without spin. Its barriers differed from our DFT code's by a mean 0.004 eV (0.6% of their mean size), and by at most 0.03."], "outcome": "The top is a saddle that was converged on DFT's forces, with a negative curvature along its mode. DFT relaxations from its two sides gave the structures before and after it. Those could stop at 0.05 eV/Å, so either may be a shelf and no true minimum. The Al–C distance is already 2.58 Å in the minimum before this saddle, which is past what counts as a bond. DFT also followed that first stretch, and its top lies 0.04 eV lower in rev-vdW-DF2.", "top_above_the_reactants_eV": {"rev-vdW-DF2": 0.34, "r²SCAN+rVV10": 0.48, "optB88-vdW": 0.33, "RPBE": 0.15, "range": "0.33 eV, 102% of their mean size (0.15 eV without RPBE)"}, "reaction_energy_eV": {"rev-vdW-DF2": -1.08, "r²SCAN+rVV10": -1.06, "optB88-vdW": -1.05, "RPBE": -1.02, "range": "0.06 eV, 6% of their mean size (0.03 eV without RPBE)", "signs": "agree"}, "rates": {"about": "By transition-state theory, at kT/h over the highest in free energy of the top and the two sides, with no tunnelling, diffusion or count of equivalent paths. Where two fragments meet, a constant is per site, and is to be multiplied by both coverages. The adsorbate's atoms vibrate harmonically on a rigid slab, with imaginary modes and those under 50 cm⁻¹ raised to that, which understates the entropy of what is loosely bound.", "°C": [200, 300, 400], "forward": {"rev-vdW-DF2_zero_point_change_to_the_top_eV": 0.0, "rev-vdW-DF2_prefactor_over_the_top_at_300_°C_per_s": "1.4e+13", "log10_rate_constant_per_s": {"rev-vdW-DF2": [9.5, 10.1, 10.6], "r²SCAN+rVV10": [7.9, 8.9, 9.5], "optB88-vdW": [9.6, 10.2, 10.7], "RPBE": [11.4, 11.8, 12.0], "range": [3.5, 2.9, 2.5], "range_without_RPBE": [1.7, 1.3, 1.2]}}, "backward": {"rev-vdW-DF2_zero_point_change_to_the_top_eV": 0.07, "rev-vdW-DF2_prefactor_over_the_top_at_300_°C_per_s": "4.8e+12", "log10_rate_constant_per_s": {"rev-vdW-DF2": [-3.2, -0.4, 1.5], "r²SCAN+rVV10": [-4.5, -1.5, 0.6], "optB88-vdW": [-2.7, 0.0, 1.8], "RPBE": [-0.5, 1.8, 3.4], "range": [4.0, 3.3, 2.8], "range_without_RPBE": [1.8, 1.5, 1.2]}}}, "in_rev-vdW-DF2": {"apart": {"Al(CH3CH(CH2)CH3)3Cl*": "C to 1 Al; Cl to 1 Al", "Al(CH3CH(CH2)CH3)2Cl*": "Al to 1 Al; Cl to 1 Al", "CH3CH(CH2)CH3*": "C to 1 Al"}, "along_the_path": {"before": {"eV_against_the_top_on_the_structures_mesh": -0.11, "parting_Al1–C2_Å": 2.58, "bonded": "C to 1 Al; Cl to 1 Al"}, "top": {"eV_against_the_top_on_the_structures_mesh": 0.0, "parting_Al1–C2_Å": 3.25, "bonded": "C to 1 Al; Cl to 1 Al"}, "after": {"eV_against_the_top_on_the_structures_mesh": -0.79, "parting_Al1–C2_Å": 3.99, "bonded": "Al to 2 Al; C to 1 Al (×2); Cl to 1 Al"}}, "at_the_top": {"bonds_to_the_slab_Å": {"C2–Al(s)": [2.03], "Cl41–Al(s)": [2.41]}, "own_bonds_Å": {"C2–C5": 1.53, "C5–C7": 1.53, "C5–C11": 1.53, "Al1–C15": 1.98, "C15–C18": 1.54, "C18–C20": 1.53, "C18–C24": 1.53, "Al1–C28": 1.97, "C28–C31": 1.54, "C31–C33": 1.53, "C31–C37": 1.53, "Al1–Cl41": 2.28}, "bader_charge_e": -1.09, "bader_charges_e": {"Al1": 2.13, "C2": -0.62, "C5": 0.07, "C7": 0.02, "C11": 0.02, "C15": -0.68, "C18": 0.09, "C20": 0.02, "C24": 0.02, "C28": -0.7, "C31": 0.08, "C33": 0.02, "C37": 0.02, "Cl41": -0.92}, "work_function_eV": {"clean": 4.24, "with_it": 3.65}, "largest_move_of_a_slab_atom_Å": 0.19, "wavenumbers_cm-1": "36i 29 32 38 41 52 54 60 62 68 77 90 93 114 120 147 153 162 189 203 231 235 243 253 254 271 286 323 338 347 366 368 387 393 407 482 547 560 633 643 649 672 789 798 802 880 897 898 924 938 938 941 941 950 963 985 997 1006 1019 1041 1090 1138 1149 1151 1160 1165 1170 1182 1191 1244 1261 1292 1301 1302 1322 1339 1340 1347 1348 1358 1362 1364 1374 1388 1424 1426 1427 1432 1436 1439 1441 1445 1446 1452 1453 1453 2484 2632 2853 2868 2883 2888 2911 2914 2918 2921 2923 2935 2948 2949 2965 2969 2975 2981 2983 2984 2989 2992 2993 2995 2996 2997 3003", "structure_Å": "Al1 0.00 0.00 3.51; C2 -2.86 0.82 2.20; H3 -2.70 1.79 2.70; H4 -1.92 0.22 2.32; C5 -4.04 0.06 2.82; H6 -4.66 -0.39 1.98; C7 -5.00 1.00 3.56; H8 -4.50 1.43 4.44; H9 -5.31 1.84 2.91; H10 -5.90 0.47 3.89; C11 -3.64 -1.13 3.68; H12 -3.08 -0.80 4.57; H13 -4.52 -1.69 4.02; H14 -3.00 -1.83 3.11; C15 -0.67 1.02 5.07; H16 -1.77 0.95 5.02; H17 -0.39 0.37 5.93; C18 -0.27 2.47 5.38; H19 -0.81 2.77 6.30; C20 -0.70 3.44 4.28; H21 -1.78 3.41 4.11; H22 -0.20 3.22 3.32; H23 -0.44 4.48 4.54; C24 1.23 2.61 5.69; H25 1.84 2.40 4.81; H26 1.53 1.91 6.49; H27 1.47 3.63 6.03; C28 0.31 -1.95 3.51; H29 -0.64 -2.49 3.43; H30 0.87 -2.19 2.58; C31 1.13 -2.45 4.72; H32 0.55 -2.25 5.64; C33 1.34 -3.97 4.62; H34 0.38 -4.50 4.56; H35 1.92 -4.21 3.72; H36 1.89 -4.35 5.49; C37 2.47 -1.73 4.82; H38 3.08 -2.11 5.66; H39 3.05 -1.86 3.89; H40 2.35 -0.64 4.98; Cl41 1.62 1.15 2.39; Al(s) -2.83 1.07 0.18; Al(s) 1.22 1.00 0.03"}}, "notes": ["Whatever has over nine atoms other than H is in a wider cell than the rest. Each energy is taken against its own cell's clean slab."], "run_times": ["a search for a fragment's poses with the learned potential PET-MAD (167 atoms): 2,449 s on 16 vCPUs (Intel Xeon).", "a search for a step's saddles with the learned potential PET-MAD (167 atoms): 3,595 s on 16 vCPUs (Intel Xeon).", "rev-vdW-DF2 search for a saddle and its ends in our DFT code, with the learned potential PET-MAD choosing the steps, 3 runs (167 atoms): 1,439 to 4,682 s each on 16 vCPUs (AMD EPYC, Intel Xeon).", "rev-vdW-DF2 relaxation of a slab in our DFT code (126 atoms): 69 s on 16 vCPUs (Intel Xeon).", "rev-vdW-DF2 single point on a slab in our DFT code, with a search for lower electronic states, 3 runs (126 to 167 atoms): 56 to 1,418 s each on 16 vCPUs (Intel Xeon).", "r²SCAN+rVV10 single point on a slab in our DFT code, with a search for lower electronic states, 2 runs (126 to 167 atoms): 351 to 422 s each on 16 vCPUs (AMD EPYC).", "optB88-vdW single point on a slab in our DFT code, with a search for lower electronic states, 2 runs (126 to 167 atoms): 91 to 435 s each on 16 vCPUs (AMD EPYC, Intel Xeon).", "RPBE single point on a slab in our DFT code, with a search for lower electronic states, 2 runs (126 to 167 atoms): 76 to 185 s each on 16 vCPUs (AMD EPYC, Intel Xeon).", "searches for saddles and their ends with a learned potential, and not DFT (167 atoms): 31 s on one shared H100.", "rev-vdW-DF2 force constants of an adsorbate by finite differences in our DFT code, 7 runs (167 atoms): 802 to 4,179 s each on 16 vCPUs (AMD EPYC, Intel Xeon)."]}